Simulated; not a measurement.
{"material": "A free film of polar orthorhombic (Pca2₁) ZrO2 with (001) faces, 6 layers of cations thick, at its crystal's own lattice, with 2 × (F⁻ added on the polarisation's positive face and O replaced by F on its negative one) in the cell", "series": ["A free film of polar orthorhombic (Pca2₁) ZrO2 with (001) faces, 6 layers of cations thick, at its crystal's own lattice. What changes is what cancels the polarisation's bound charge.", "A free film of polar orthorhombic (Pca2₁) ZrO2 with (001) faces, 6 layers of cations thick, at its crystal's own lattice, with n × (F⁻ added on the polarisation's positive face and O replaced by F on its negative one) in the cell. What changes is the number n.", "A free film of a compound in the phase polar orthorhombic (Pca2₁) with (001) faces, 6 layers of cations thick, at its crystal's own lattice, with 2 × (F⁻ added on the polarisation's positive face and O replaced by F on its negative one) in the cell. What changes is the compound."], "method": "Plane-wave PAW DFT in VASP 6.6.1, with static nuclei and a 600 eV cutoff, on a neutral periodic film of Zr12O22F4 with 14 Å of vacuum and a dipole correction. It was cut from the crystal's r²SCAN+rVV10 structure (indexed on a cell of 5.273, 5.062 and 5.085 Å at 90.0°, 90.0° and 90.0°), with a face of 5.062 × 5.273 Å at 90.0°. Energies are on a 2×2 k-mesh that is shifted off Γ. Levels are on a 2×2 one with Γ, which can miss a band's edge, and so are HSE06's energies, as differences from r²SCAN+rVV10's. One-shot HSE06 is HSE06's energy and levels on r²SCAN+rVV10's orbitals, without self-consistency. There is no vibrational energy, substrate or electrode. The learned potential PET-MAD, with an electrostatic term of ours, relaxed 858 arrangements of a face on 1 cut of the crystal, with the inside held, and then 47 whole films. With its steps, r²SCAN+rVV10 relaxed 4 structures, and this is the lowest. The others ended +0.00, +0.05 and +0.10 eV from it. One that only DFT keeps may have little or no barrier against leaving its phase. No larger cell was searched, and no other phase unless the film fell into it. Every atom was free, with no symmetry. The other functionals' values are single points on that structure and on its crystal's. By our own marks, a film keeps its phase if at most a twentieth of its middle layers' bonds break, as few are new, and as vectors they lie within 0.35 Å of the crystal's on average. A bond that moves by over 1.2 Å counts as broken.", "known_errors": ["We have no measured energy for this sort of ending.", "The crystals' ionisation energies in HSE06, one-shot or self-consistent, against 9 from photoemission on oxides and GaN: 7% off on average (our mark is 10%), and 3 are too large in size; the changes between them are 71% off (mark 50%), and 24 of 27 go the right way. This missed our marks.", "A search with twice the effort, from another seed, found a lower form, by over 0.02 J/m², in 3 of 34 films with an ending or moved ions that keep their phase. The largest gain was 0.09 J/m², or 8% of their mean surface energy.", "The records give the forms so found, but a film with no such start may have missed as much.", "In PBEsol, Quantum ESPRESSO's energies for each area differ from VASP's by 1.1% on average, in 82 of our bare films.", "On average over the 319 of our bare ZrO2 films that had both, one-shot HSE06 differs from self-consistent HSE06 by 0.2% in the energy for each area, +0.05 eV (+0.6%) in the ionisation energy and +0.12 eV (+2.4%) in the gap."], "doubts": ["Some of these results are doubtful; see the notes after them."], "thickness_at_the_crystal's_density_nm": 1.53, "r²SCAN+rVV10_phase": "Of the 42 bonds that its middle has as cut, it has broken 6, and it has made 3 new. As vectors they lie 0.53 Å from the crystal's. The coordination there is 6.7. So it has left its phase, as it was cut. Of the compound's crystals that we calculated, each turned and strained to fit, the nearest to its middle is monoclinic (P2₁/c), with the atoms a root-mean-square 0.02 Å off, and the next is non-polar orthorhombic (Pbcn), at 0.42 Å.", "energies": {"about": "The film's energy over that of its crystal and the gases, for the area of its two faces, so it's their mean. The cell takes up 4 HF and gives off 2 H2O, as free molecules at 0 K.", "excess_energy_J_per_m2": {"r²SCAN+rVV10": -0.047, "r²SCAN": -0.273, "PBEsol": -0.205, "LDA": -0.124, "one-shot HSE06": -0.304, "HSE06": -0.306}, "the_compound's_usual_phase": "monoclinic (P2₁/c)", "the_film's_energy_over_that_phase's_crystal_and_the_gases_meV_per_cation": {"r²SCAN+rVV10": 21.6, "r²SCAN": -26.0, "PBEsol": -4.7, "LDA": 5.7, "one-shot HSE06": -22.0, "HSE06": -22.3}, "its_own_crystal's_part_of_that_meV_per_cation": {"r²SCAN+rVV10": 34.8, "r²SCAN": 50.0, "PBEsol": 52.3, "LDA": 40.1, "one-shot HSE06": 62.4, "HSE06": 62.7}, "energy_of_the_change_from_the_bare_film_eV": {"for": "each pair of charges", "r²SCAN+rVV10": -2.948, "r²SCAN": -2.832, "PBEsol": -2.63, "LDA": -3.034, "one-shot HSE06": -2.633, "HSE06": -2.635, "methods_agree_on_the_sign": "yes"}}, "r²SCAN+rVV10_stress": {"about": "The film's stress beyond its crystal's, as the mean of its two faces. It's positive where a face would shrink, and x is along the cell's first axis.", "excess_stress_N_per_m": {"xx": -0.21, "yy": 1.07, "xy": -1.02}}, "r²SCAN+rVV10_polarisation": {"the_crystal's_bound_charge_by_formal_charges": "0.91 e on each face of the cell (55 μC/cm²), positive on the bottom", "opposite_charge_of_the_moved_ions_e": 2}, "levels_eV": {"the_top's_vacuum_over_the_bottom's": {"r²SCAN+rVV10": 0.0, "r²SCAN": 0.0, "PBEsol": 0.0, "LDA": 0.0, "HSE06": 0.0}, "about_the_edges": "Against the vacuum beside each face. The film's own edges are its last filled and first empty levels, wherever in the film they lie.", "the_film's_own_edges": {"r²SCAN+rVV10": {"top": {"ionisation_energy": 7.63, "electron_affinity": 3.48}, "bottom": {"ionisation_energy": 7.63, "electron_affinity": 3.48}, "gap": 4.15}, "one-shot HSE06": {"top": {"ionisation_energy": 8.39, "electron_affinity": 3.04}, "bottom": {"ionisation_energy": 8.39, "electron_affinity": 3.04}, "gap": 5.34}, "HSE06": {"top": {"ionisation_energy": 8.37, "electron_affinity": 3.13}, "bottom": {"ionisation_energy": 8.37, "electron_affinity": 3.13}, "gap": 5.24}}}, "r²SCAN+rVV10_structure": {"about": "Coordinations are Hoppe's effective ones, with their weighted bond lengths. An anion's charge is Bader's, with its hydrogens'. A face's anions are those down to 1.2 Å under its outer layer of cations.", "space_group_within_0.05_A": "P-1", "its_cut_leaves_two_like_faces": false, "the_crystal": {"coordination": 6.8, "bond_A": 2.148, "bader_charge_e": 2.68, "anions": ["4 O on 3 cations at 2.12 Å, -1.33 e", "4 O on 4 cations at 2.19 Å, -1.35 e"]}, "layers_of_cations_from_the_top": {"coordination": [6.0, 6.7, 6.7, 6.7, 6.7, 6.0], "bond_A": [2.095, 2.143, 2.142, 2.142, 2.143, 2.095], "bader_charge_e": [2.7, 2.67, 2.67, 2.67, 2.67, 2.7]}, "spacings_between_them_A": [2.598, 2.616, 2.614, 2.616, 2.598], "their_changes_from_the_crystal's_percent": [2.2, 2.9, 2.8, 2.9, 2.2], "each_face's_anions_and_any_foreign_ones_inside": {"top": ["2 F on 2 cations at 2.15 Å, -0.76 e", "1 O on 2 cations at 1.97 Å, -1.23 e", "1 O on 3 cations at 2.11 Å, -1.31 e"], "bottom": ["2 F on 2 cations at 2.15 Å, -0.76 e", "1 O on 2 cations at 1.97 Å, -1.23 e", "1 O on 3 cations at 2.11 Å, -1.31 e"]}, "cell_A": [[5.062, 0.0, 0.0], [0.0, 5.273, 0.0], [0.0, 0.0, 29.7]], "fractional_positions": {"F": "0.3315 0.7852 0.7641; 0.2592 0.3015 0.7586; 0.7404 0.7274 0.2414; 0.6681 0.2438 0.2359", "O": "0.8583 0.8705 0.7323; 0.7472 0.3633 0.7069; 0.3929 0.7772 0.6788; 0.2972 0.2558 0.6721; 0.9485 0.6669 0.6471; 0.8167 0.1670 0.6177; 0.4731 0.7547 0.5915; 0.3708 0.2747 0.5844; 0.0249 0.8631 0.5586; 0.8961 0.3628 0.5295; 0.5509 0.7746 0.5034; 0.4487 0.2551 0.4966; 0.1035 0.6669 0.4705; 0.9747 0.1665 0.4414; 0.6288 0.7549 0.4156; 0.5265 0.2748 0.4085; 0.1828 0.8624 0.3823; 0.0512 0.3623 0.3529; 0.7024 0.7734 0.3279; 0.6067 0.2519 0.3212; 0.2523 0.6658 0.2931; 0.1414 0.1585 0.2676", "Zr": "0.5226 0.0512 0.7241; 0.0771 0.5779 0.7150; 0.5996 0.4735 0.6392; 0.1653 0.9757 0.6250; 0.6765 0.0564 0.5509; 0.2442 0.5566 0.5372; 0.7554 0.4731 0.4628; 0.3231 0.9733 0.4491; 0.8342 0.0535 0.3750; 0.4000 0.5559 0.3608; 0.9226 0.4508 0.2850; 0.4771 0.9776 0.2759"}}, "notes_on_the_results": {"doubts": ["This film has left the phase that it was cut from, so its values are those of what it became, and its energy for each area isn't that phase's surface energy. ", "The bare film leaves this phase, so the energy of the change from it includes that, and is only rough. "]}, "run_times": ["a crystal's r²SCAN+rVV10 relaxation in VASP, with steps from PET-MAD, 10 runs (12 to 24 atoms): 274 to 1,537 s each on 16 vCPUs (AMD EPYC, Intel Xeon).", "a search of the faces with the learned potential PET-MAD, 5 runs (36 to 38 atoms): 187 to 636 s each on 16 vCPUs (AMD EPYC, Intel Xeon).", "a film's r²SCAN+rVV10 relaxation in VASP, with steps from PET-MAD, 18 runs (36 to 38 atoms): 654 to 2,523 s each on 16 vCPUs (AMD EPYC, Intel Xeon).", "relaxations with the learned potential PET-MAD, 2 runs (36 to 38 atoms): 43 to 82 s each on 8 vCPUs (AMD EPYC).", "a film's single points in VASP, in r²SCAN+rVV10, r²SCAN, PBEsol and the LDA, with Bader's charges by critic2, 2 runs (36 to 38 atoms): 558 to 659 s each on 16 vCPUs (AMD EPYC).", "a film's one-shot HSE06 single point in VASP, after one in r²SCAN+rVV10, 2 runs (36 to 38 atoms): 393 to 454 s each on 16 vCPUs (AMD EPYC).", "a film's HSE06 single point in VASP, after one in r²SCAN+rVV10, 2 runs (36 to 38 atoms): 1,813 to 2,623 s each on 32 vCPUs (AMD EPYC).", "a crystal's single points in VASP, in r²SCAN+rVV10, r²SCAN, PBEsol and the LDA, with Bader's charges by critic2 (12 atoms): 222 s on 8 vCPUs (AMD EPYC).", "a crystal's one-shot HSE06 single point in VASP, after one in r²SCAN+rVV10, 3 runs (12 atoms): 152 to 197 s each on 8 vCPUs (AMD EPYC).", "a crystal's HSE06 single point in VASP, after one in r²SCAN+rVV10 (12 atoms): 718 s on 16 vCPUs (AMD EPYC).", "a crystal's single points in VASP, in r²SCAN+rVV10, r²SCAN, PBEsol and the LDA, with Bader's charges by critic2, 2 runs (12 atoms): 179 to 240 s each on 16 vCPUs (AMD EPYC).", "a crystal's HSE06 single point in VASP, after one in r²SCAN+rVV10, 2 runs (12 atoms): 1,148 to 1,197 s each on 32 vCPUs (AMD EPYC).", "a crystal's r²SCAN+rVV10 relaxation in VASP, with steps from PET-MAD, 2 runs (12 atoms): 330 to 446 s each on 8 vCPUs (Intel Xeon).", "a molecule's r²SCAN+rVV10 relaxation in VASP, and its single points in the other functionals, 2 runs (2 to 3 atoms): 457 to 496 s each on 16 vCPUs (AMD EPYC)."]}